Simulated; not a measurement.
{"formula": "Ra2Ca2Bi2S", "space_group": "I4/mmm", "property": "refractive index and optical absorption", "method": {"name": "r²SCAN+rVV10 by independent particles, moved to HSE06's gap, without excitons, local fields, phonons or spin–orbit coupling", "program": "dft", "known_error": "In our test on PbTe, whose gap spin–orbit coupling nearly closes, this method falsely made it a solar cell of 28% efficiency."}, "notes": ["If p, d or f levels of Bi form a band edge, spin–orbit coupling mixes them, which can shrink the spread between polarisations.", "The onsets share the error of HSE06's gap. In our tests on 56 compounds of Tl, Pb or Bi, HSE06 without spin–orbit coupling missed the measured gap by 0.5 eV on average, and was usually too wide.", "Coordinates of k are in the reciprocal axes of the conventional cell.", "The remaining notes are on the crystal's structure and ground state.", "Nearly all the compounds of Ra from which the hull is built are copies of like elements' compounds, so a missing competing phase is likelier than usual.", "The ground state's two gaps alone don't show whether spin–orbit coupling has inverted the bands.", "Without spin–orbit coupling, the gap in r²SCAN+rVV10 of a compound of Pb, Bi or Po can be far wider than the real one, as it is in PbTe and Bi₂Te₃.", "With spin–orbit coupling a gap in r²SCAN+rVV10 is usually too narrow, unless the bands are inverted, so it needn't be nearer the real one than the gap without."], "caution": "Some of these results are doubtful; see the notes after them.", "structure": {"cell": {"a": 5.306, "c": 18.61}, "sites": [["Ra", "4e", 0, 0, 0.1733], ["Ca", "4c", 0, 0.5, 0], ["Bi", "4e", 0, 0, 0.3762], ["S", "2a", 0, 0, 0]], "relaxed_in": "r²SCAN+rVV10", "starting_structure": "a guess, made by putting other elements into another crystal's structure, with its cell estimated from like compounds, by learned potentials and a fit to DFT's volumes"}, "values": {"refractive_index_at_long_wavelengths": 3.07, "electronic_permittivity": 9.43, "refractive_index_at_589_nm": 3.76, "refractive_index_at_589_nm_by_polarisation": {"across c": 3.76, "along c": 3.79}, "birefringence_at_long_wavelengths": 0.139, "birefringence_at_589_nm": 0.032, "abbe_number": null, "onset_of_direct_absorption_at_1_per_μm_eV": 1.04, "onset_above_band_gap_eV": 0.03, "onset_of_direct_absorption_at_10_per_μm_eV": 1.8, "direct_absorption_at_589_nm_per_μm": 15, "efficiency_of_an_ideal_solar_cell_0.5_μm_thick_by_direct_absorption_percent": 29.8}, "ground_state": {"method": "r²SCAN+rVV10", "program": "dft", "energy_above_hull_meV_per_atom": 0, "magnetic_order": "none"}, "notes_on_the_results": {"notes": ["Spin–orbit coupling takes much of HSE06's gap, so this spectrum, which lacks it, may be far from the real one.", "Every transition is moved up by 0.20 eV, which makes the least direct gap 1.00 eV, as in HSE06. That is also its band gap.", "The transition across r²SCAN+rVV10's least direct gap, at the zone-boundary point k = (0, 0, 1), is allowed: its Kane energy 2|p|²/m is 2.46 eV, as a mean over polarisations (3.7 across c and 0.00 along c). That is summed over the 2 transitions within about 0.03 eV of the lowest.", "Some polarisation reaches 1 per μm at 1.02 eV, and at 1.44 eV all of them do, a spread of 0.42 eV. By axis, it is first reached at 1.02 eV across c and 1.44 eV along c.", "Up to 8 eV, the mean ε₂, smoothed by 0.1 eV, has peaks of 13 at 2.5 eV and 9.9 at 4.2 eV.", "Light of 589 nm lies above the direct gap, so the index there is the real part of a complex one, which we haven't tested and which can change fast with the wavelength. The mean index doesn't rise from 656 nm to 486, where it is 3.68 and 2.99, so it has no Abbe number.", "Sunlight (AM1.5G) offers 48.0 mA/cm² above the band gap of 1.00 eV, of which a film 500 nm thick on a mirror, with no reflection at its front, absorbs 45.4. With only the radiative loss of a perfect absorber with that gap, a film's efficiency would be 29.8%.", "Spin–orbit coupling, which is left out, narrows the least direct gap by 0.61 eV, and may move the onsets by as much. A solar cell's efficiency could be far from this one.", "Spin–orbit coupling may invert these bands, which would make this spectrum's edge false."]}, "run_times": {"this_property": ["HSE06 single point with band energies (7 atoms, 75 k-points, bands at 2 k-points): 33 s on 16 vCPUs (Intel Xeon).", "r²SCAN+rVV10 single point with independent-particle optics, 2 runs (7 atoms, 147 k-points): 48 s (1 k-point for the optics, 33 empty bands) and 6.0 min (65 empty bands, k·p interpolation between the k-points) on 4 vCPUs (Intel Xeon).", "Together these used 36 vCPU-minutes."]}}